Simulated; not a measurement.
{"formula": "YScZr2Sb2", "space_group": "I4mm", "property": "plasma frequency and Fermi velocity", "method": {"name": "r²SCAN", "program": "The DFT code and BoltzTraP2 26.3.1", "known_error": "In our tests on 28 metals, its plasma frequencies missed the measured ones by 13% in the median and were mostly too high, most of all in the magnets Fe and FeSn, at 1.7 and 2.6 times the measured."}, "notes": ["BoltzTraP2 interpolated the bands from 157 irreducible k-points. The sums over the Fermi surface are at 300 K, without spin–orbit coupling. The plasma frequency is Drude's, unscreened. All electrons are taken to have one mean free path λ, which isn't calculated. Correlations that make electrons heavier are left out.", "These are the figures of the magnetic order that is given, and can change much with that order."], "caution": "The crystal's structure or ground state is in some doubt; see the notes after the results.", "structure": {"cell": {"a": 4.227, "c": 16.346}, "sites": [["Y", "2a", 0, 0, 0], ["Sc", "2a", 0, 0, 0.3509], ["Zr", "4b", 0, 0.5, 0.1796], ["Sb", "2a", 0, 0, 0.5422], ["Sb", "2a", 0, 0, 0.814]], "relaxed_in": "r²SCAN", "starting_structure": "a calculated one from the Open Quantum Materials Database"}, "values": {"plasma_frequency_eV": 3.24, "rms_fermi_velocity_1e5_m_per_s": 3.2, "resistivity_times_mean_free_path_1e-16_ohm_m2": 17.2, "lowest_plasma_frequency_eV": 2.59, "highest_plasma_frequency_eV": 3.52, "resistivity_times_mean_free_path_along_best_axis_1e-16_ohm_m2": 14.7, "resistivity_times_mean_free_path_along_worst_axis_1e-16_ohm_m2": 26.0, "spin_polarisation_of_current_percent": 21}, "ground_state": {"method": "r²SCAN", "program": "dft", "energy_above_hull_meV_per_atom": 25, "magnetic_order": "ferromagnetic"}, "notes_on_the_results": {"notes": ["The plasma frequency is 3.52 eV in the ab plane and 2.59 along c, with a root mean square of 3.24.", "The resistivity times λ is 14.7 × 10⁻¹⁶ Ω m² in the ab plane and 26.0 along c, with a harmonic mean of 17.2.", "The mean plasma frequency is 2.51 eV for the majority spin and 2.04 eV for the minority spin, which add in squares. In these sums the two spins have 0.37 and 0.59 states per eV and atom, with root-mean-square velocities of 4.00 and 2.57 × 10⁵ m/s. With one relaxation time, the current's spin polarisation is 21%, in favour of the majority spin.", "The remaining notes are on the crystal's structure and ground state.", "DFT often gives a metal weak moments that the real one lacks, so this one's may not be real."]}, "run_times": {"this_property": ["r²SCAN single point with band energies (6 atoms, 576 k-points, bands at 60 k-points, spin-polarised): 52 s on 4 vCPUs (AMD EPYC).", "r²SCAN single point with band energies, 2 runs (6 atoms, 576 k-points, spin-polarised): 21 s (bands at 157 k-points) and 30 s (bands at 320 k-points) on 16 vCPUs (AMD EPYC).", "BoltzTraP2, band interpolation and Boltzmann transport, 2 runs (6 atoms, 9 bands): 4 s (60 irreducible k-points) and 4 s (157 irreducible k-points) on 4 vCPUs (AMD EPYC).", "Together these used 18 vCPU-minutes."]}}